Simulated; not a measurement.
{"formula": "LaNb2O6Cl", "space_group": "Pnma", "property": "phonon spectrum", "method": {"name": "harmonic phonons by finite displacements in r²SCAN", "program": "Our DFT code for the forces and phonopy 4.13 for the interpolation, with our own scripts for the force constants and sums", "known_error": "In our tests of r²SCAN, 11 of 136 crystals with a measured structure had an imaginary mode, and in 7 crystals whose lowest mode was at 20i to 73i cm⁻¹, VASP's lay within 9 cm⁻¹ of it."}, "notes": ["The force constants are from frozen waves at 8 distinct wavevectors, on a superlattice that is at least 14 Å across.", "The LO–TO splitting is from Born charges and ε∞ found by perturbation theory in our DFT code with r²SCAN.", "The optical frequencies at Γ are without the shift of the longitudinal modes.", "The zone's boundary is listed only where a wave doubles the cell.", "The dispersion's lines are in the reciprocal axes of the conventional cell, and run from Γ up to the wave that doubles the primitive cell. A point with * is interpolated, which is least sure for the lowest branches, and can make a real mode imaginary. At ζ = 0 the longitudinal modes have their shift for that direction. Only the lowest and the highest modes are listed, and … stands for the rest.", "A negative frequency is an imaginary one.", "Wavevectors q are in the reciprocal axes of the conventional cell.", "The remaining notes are on the crystal's structure and ground state.", "In a wide-gap oxide of Ti, V, Nb, Ta, Mo or W, the gap in r²SCAN is typically 0 to 15% below the measured edge of absorption, by our tests."], "caution": "Some of these results are doubtful; see the notes after them.", "structure": {"cell": {"a": 9.814, "b": 7.314, "c": 8.386}, "sites": [["La", "4c", 0.179, 0.25, 0.31], ["Nb", "4a", 0, 0, 0], ["Nb", "4c", 0.2627, 0.25, 0.7661], ["O", "4c", 0.1685, 0.25, 0.5861], ["O", "4c", 0.4957, 0.25, 0.4203], ["O", "8d", 0.1053, 0.5561, 0.1971], ["O", "8d", 0.1726, 0.0488, 0.884], ["Cl", "4c", 0.3944, 0.25, 0.0699]], "relaxed_in": "r²SCAN", "starting_structure": "a calculated one from the Materials Project"}, "values": {"has_imaginary_modes": true, "most_imaginary_frequency_cm-1": -42, "most_imaginary_at": "Γ", "highest_frequency_cm-1": 933, "optical_frequencies_at_gamma_cm-1": [-42, -38, -7, 49, 62, 66, 74, 74, 76, 76, 79, 83, 84, 84, 91, 92, 92, 94, 94, 103, 116, 129, 129, 137, 138, 144, 152, 152, 161, 162, 165, 168, 169, 171, 177, 180, 189, 194, 196, 199, 204, 207, 209, 209, 210, 219, 224, 226, 228, 231, 235, 235, 237, 240, 244, 268, 274, 283, 284, 292, 293, 295, 306, 307, 314, 318, 323, 327, 330, 332, 334, 345, 348, 349, 351, 358, 370, 372, 378, 384, 387, 399, 403, 405, 409, 415, 429, 430, 434, 453, 458, 471, 482, 482, 505, 507, 511, 516, 525, 528, 559, 560, 597, 603, 604, 615, 715, 719, 728, 791, 792, 877, 879, 892, 896, 898, 907], "highest_longitudinal_frequency_at_gamma_cm-1": 933, "frequencies_at_zone_boundary_cm-1": {"q = (1/2, 0, 1/2)": [-29, -29, -20, -20, 47, 47, 72, 72, 77, 77, 78, 78, 80, 80, 82, 82, 88, 88, 95, 95, 100, 100, 104, 104, 130, 130, 130, 130, 140, 140, 150, 150, 164, 164, 173, 173, 175, 175, 191, 191, 194, 194, 203, 203, 203, 203, 211, 211, 215, 215, 223, 223, 233, 233, 238, 238, 252, 252, 259, 259, 284, 284, 295, 295, 298, 298, 320, 320, 330, 330, 333, 333, 333, 333, 347, 347, 354, 354, 358, 358, 387, 387, 392, 392, 397, 397, 414, 414, 419, 419, 420, 420, 464, 464, 483, 483, 488, 488, 511, 511, 533, 533, 559, 559, 601, 601, 610, 610, 655, 655, 731, 731, 810, 810, 891, 891, 902, 902, 905, 905], "q = (0, 1/2, 1/2)": [-27, -27, 33, 33, 58, 58, 62, 62, 71, 71, 79, 79, 83, 83, 94, 94, 97, 97, 100, 100, 124, 124, 127, 127, 132, 132, 140, 140, 148, 148, 162, 162, 176, 176, 176, 176, 184, 184, 192, 192, 192, 192, 207, 207, 207, 207, 219, 219, 225, 225, 231, 231, 233, 233, 237, 237, 244, 244, 261, 261, 292, 292, 304, 304, 305, 305, 321, 321, 323, 323, 337, 337, 337, 337, 347, 347, 360, 360, 371, 371, 380, 380, 390, 390, 399, 399, 401, 401, 420, 420, 432, 432, 457, 457, 461, 461, 480, 480, 505, 505, 545, 545, 552, 552, 604, 604, 610, 610, 699, 699, 723, 723, 856, 856, 867, 867, 888, 888, 910, 910], "q = (1/2, 1/2, 0)": [15, 15, 15, 15, 66, 66, 66, 66, 76, 76, 76, 76, 82, 82, 82, 82, 97, 97, 97, 97, 126, 126, 126, 126, 138, 138, 138, 138, 159, 159, 159, 159, 171, 171, 171, 171, 182, 182, 182, 182, 198, 198, 198, 198, 214, 214, 214, 214, 228, 228, 228, 228, 239, 239, 239, 239, 264, 264, 264, 264, 298, 298, 298, 298, 310, 310, 310, 310, 329, 329, 329, 329, 348, 348, 348, 348, 362, 362, 362, 362, 376, 376, 376, 376, 402, 402, 402, 402, 428, 428, 428, 428, 460, 460, 460, 460, 496, 496, 496, 496, 550, 550, 550, 550, 608, 608, 608, 608, 720, 720, 720, 720, 860, 860, 860, 860, 889, 889, 889, 889], "q = (1/2, 0, 0)": [49, 49, 57, 57, 70, 70, 78, 78, 78, 78, 84, 84, 85, 85, 94, 94, 95, 95, 101, 101, 111, 111, 116, 116, 124, 124, 142, 142, 143, 143, 146, 146, 160, 160, 167, 167, 175, 175, 186, 186, 197, 197, 202, 202, 206, 206, 211, 211, 219, 219, 220, 220, 226, 226, 236, 236, 267, 267, 272, 272, 288, 288, 290, 290, 296, 296, 323, 323, 325, 325, 331, 331, 336, 336, 345, 345, 363, 363, 368, 368, 381, 381, 399, 399, 400, 400, 418, 418, 419, 419, 435, 435, 457, 457, 483, 483, 493, 493, 507, 507, 531, 531, 560, 560, 601, 601, 610, 610, 702, 702, 720, 720, 793, 793, 878, 878, 900, 900, 902, 902], "q = (0, 0, 1/2)": [49, 49, 59, 59, 70, 70, 75, 75, 78, 78, 81, 81, 90, 90, 93, 93, 99, 99, 105, 105, 115, 115, 118, 118, 124, 124, 127, 127, 144, 144, 145, 145, 164, 164, 169, 169, 174, 174, 188, 188, 194, 194, 200, 200, 208, 208, 212, 212, 213, 213, 228, 228, 231, 231, 238, 238, 255, 255, 256, 256, 274, 274, 289, 289, 300, 300, 327, 327, 327, 327, 331, 331, 332, 332, 340, 340, 360, 360, 373, 373, 386, 386, 392, 392, 398, 398, 410, 410, 414, 414, 446, 446, 476, 476, 483, 483, 489, 489, 508, 508, 524, 524, 560, 560, 600, 600, 610, 610, 645, 645, 731, 731, 809, 809, 886, 886, 902, 902, 916, 916], "q = (0, 1/2, 0)": [52, 52, 58, 58, 68, 68, 68, 68, 72, 72, 77, 77, 79, 79, 87, 87, 115, 115, 119, 119, 124, 124, 126, 126, 137, 137, 144, 144, 146, 146, 152, 152, 165, 165, 174, 174, 177, 177, 194, 194, 196, 196, 202, 202, 202, 202, 212, 212, 223, 223, 224, 224, 238, 238, 241, 241, 260, 260, 265, 265, 288, 288, 302, 302, 312, 312, 313, 313, 324, 324, 338, 338, 341, 341, 356, 356, 358, 358, 361, 361, 366, 366, 386, 386, 392, 392, 401, 401, 424, 424, 440, 440, 461, 461, 463, 463, 480, 480, 511, 511, 545, 545, 552, 552, 608, 608, 609, 609, 720, 720, 725, 725, 858, 858, 861, 861, 885, 885, 896, 896], "q = (1/2, 1/2, 1/2)": [58, 58, 58, 58, 67, 67, 67, 67, 81, 81, 81, 81, 95, 95, 95, 95, 109, 109, 109, 109, 119, 119, 119, 119, 135, 135, 135, 135, 152, 152, 152, 152, 177, 177, 177, 177, 187, 187, 187, 187, 198, 198, 198, 198, 212, 212, 212, 212, 223, 223, 223, 223, 237, 237, 237, 237, 251, 251, 251, 251, 298, 298, 298, 298, 307, 307, 307, 307, 326, 326, 326, 326, 351, 351, 351, 351, 364, 364, 364, 364, 376, 376, 376, 376, 401, 401, 401, 401, 425, 425, 425, 425, 462, 462, 462, 462, 493, 493, 493, 493, 548, 548, 548, 548, 608, 608, 608, 608, 711, 711, 711, 711, 863, 863, 863, 863, 896, 896, 896, 896]}, "dispersion_cm-1": {"(ζ, 0, 0)": {"ζ = 0": [-42, -38, -7, 0, 0, 0, 62, 66, 72, 74, 76, 77, 79, 83, 84, 85, 91, "…", 879, 896, 898, 904, 907], "ζ = 1/4*": [25, 34, 41, 45, 56, 60, 63, 69, 74, 76, 77, 79, 81, 85, 85, "…", 879, 897, 899, 903, 905], "ζ = 1/2": [49, 49, 57, 57, 70, 70, 78, 78, 78, 78, 84, 84, 85, 85, 94, 94, 95, 95, 101, 101, 111, 111, 116, 116, 124, 124, 142, 142, 143, 143, "…", 720, 720, 793, 793, 878, 878, 900, 900, 902, 902]}, "(0, ζ, 0)": {"ζ = 0": [-38, -7, 0, 0, 0, 5, 49, 62, 66, 74, 74, 77, 79, 80, 83, 84, 85, "…", 879, 892, 896, 898, 907], "ζ = 1/4*": [34, 35, 38, 48, 51, 61, 68, 70, 74, 75, 76, 79, 79, 82, 82, "…", 879, 882, 884, 892, 892, 906], "ζ = 1/2": [52, 52, 58, 58, 68, 68, 68, 68, 72, 72, 77, 77, 79, 79, 87, 87, 115, 115, 119, 119, 124, 124, 126, 126, 137, 137, 144, 144, 146, 146, "…", 725, 725, 858, 858, 861, 861, 885, 885, 896, 896]}, "(0, 0, ζ)": {"ζ = 0": [-42, -7, 0, 0, 0, 49, 62, 66, 74, 74, 76, 77, 79, 83, 84, 84, 85, "…", 892, 896, 898, 907, 933], "ζ = 1/4*": [28, 42, 50, 51, 53, 62, 64, 69, 74, 76, 77, 78, 81, 82, 84, "…", 889, 899, 903, 905, 928], "ζ = 1/2": [49, 49, 59, 59, 70, 70, 75, 75, 78, 78, 81, 81, 90, 90, 93, 93, 99, 99, 105, 105, 115, 115, 118, 118, 124, 124, 127, 127, 144, 144, "…", 731, 731, 809, 809, 886, 886, 902, 902, 916, 916]}}, "density_of_states": {"bin_width_cm-1": 50, "percent_of_modes": [2, 13, 10, 11, 11, 6, 10, 8, 5, 5, 3, 2, 3, 1, 2, 0, 1, 4, 2], "percent_imaginary": 0.3}, "mean_frequency_cm-1": null, "zero_point_energy_meV_per_atom": null, "vibrational_entropy_J_per_K_mol_atoms": null, "isochoric_heat_capacity_J_per_K_mol_atoms": null}, "ground_state": {"method": "r²SCAN", "program": "our DFT code", "energy_above_hull_meV_per_atom": 5, "magnetic_order": "none"}, "notes_on_the_results": {"notes": ["There are imaginary modes at 3 of the 8 wavevectors that were calculated. The lowest calculated mode is 42i cm⁻¹ at Γ. It has 89% of its kinetic energy on Nb. Nb moves furthest. So the crystal would distort at 0 K, unless zero-point motion prevents it. Heat can make such a structure stable, which harmonic phonons can't show.", "The sums over the modes don't count as values, since they need every mode to be real. With every imaginary mode, which is 0.3% of all, taken as a real one of the same size, the sums over the zone give a mean frequency of 323 cm⁻¹, a zero-point energy of 60.0 meV per atom, and at 298 K an entropy of 23.5 and a heat capacity of 19.8 J/(K·mol of atoms). The lowest gap in the spectrum runs from 560 to 586 cm⁻¹."]}, "run_times": {"this_property": ["Our DFT code, r²SCAN single point (40 atoms, 32 k-points): 80 s on 4 vCPUs (Intel Xeon).", "Our DFT code, r²SCAN single point, 153 runs: from 15 s (40 atoms, 32 k-points) to 2.0 min (80 atoms, 16 k-points) on 16 vCPUs, summing to 2.6 h.", "Our DFT code, r²SCAN DFPT permittivity and Born charges with their ground state (40 atoms, 16 k-points, further k-points of its own for the field's response): 86 s on 16 vCPUs (Intel Xeon).", "phonopy, phonon spectrum and thermal properties from given force constants (40 atoms): 10 s on 4 vCPUs (AMD EPYC).", "phonopy, phonon density of states from given force constants (40 atoms): 3 s on 4 vCPUs (AMD EPYC).", "phonopy, phonon dispersion from given force constants (40 atoms): 2 s on 4 vCPUs (AMD EPYC).", "Together these used 42 vCPU-hours."]}}